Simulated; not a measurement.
{"formula": "PdAu2", "space_group": "C2/m", "property": "optical response and colour of a metal", "method": {"name": "r²SCAN", "program": "dft", "known_error": "In our tests on 21 metals, its reflectance near 633 nm missed the measured one by 4 percentage points in the median, but by 19 to 28 in copper, TiN and AuAl₂, and in an earlier test by 38 in VN."}, "notes": ["The spectrum is that of independent particles, without local fields or spin–orbit coupling. The free electrons' damping isn't calculated, but taken as 0.1 eV. The transitions between bands are smeared by 0.1 eV, and their lifetimes, which would smooth peaks and dips, are left out.", "A reflectance is a flat surface's at normal incidence, and the colour is that of its mirror reflection in daylight. They and ε are means over polarisations. The film is free-standing and has that mean ε, and the sunlight is AM1.5G. The sphere is far smaller than the wavelength, and a value for a range is a mean over photon energy.", "r²SCAN puts the filled d bands of Au too high, so any transitions from them begin too low, in a true metal by some tenths of an eV.", "The lowest plasmon is taken as the first energy at which ε₁ rises through zero with an ε₂ under 2, or under 5 if that zero is sharp. The strongest peak of energy loss can lie far higher. Over 8 eV ε₁ often grazes zero, so the plasmon can be many eV wide, and another zero could have counted. Its energy hasn't been tested against measurement."], "values": {"unscreened_plasma_energy_of_free_electrons_eV": 6.47, "least_unscreened_plasma_energy_over_polarisations_eV": 6.28, "polarisation_of_plasmon_and_onset": "none, as they are those of the mean ε", "lowest_plasmon_eV": 23.0, "interband_onset_eV": null, "reflectance_percent": {"450 nm": 52, "550 nm": 56, "633 nm": 59, "650 nm": 60}, "permittivity_at_633_nm": {"ε1": -6.5, "ε2": 16}, "interband_ε2": {"0.5 eV": 25, "0.75 eV": 15, "1 eV": 19, "1.25 eV": 22, "1.5 eV": 19, "2 eV": 15, "3 eV": 11, "5 eV": 4.9}, "plasmonic_quality_−ε1/ε2_at_633_nm": 0.41, "colour_CIELAB": {"L*": 80, "a*": 1, "b*": 4, "C*": 4}, "sunlight_absorbed_by_an_opaque_piece_percent": 35, "daylight_through_a_10_nm_film_percent": 29, "width_of_hyperbolic_range_eV": 0.0, "absorption_of_a_small_sphere_in_water_um2_per_um3": {"400 to 700 nm": 20, "700 to 1350 nm": 5.6}, "mean_interband_ε2_from_800_to_2500_nm": 19}, "structure": {"cell": {"a": 8.844, "b": 4.116, "c": 5.689, "beta": 105.87}, "sites": [["Pd", "4i", 0.3329, 0, 0.1674], ["Au", "2a", 0, 0, 0], ["Au", "2c", 0, 0, 0.5], ["Au", "4i", 0.3332, 0, 0.6717]], "relaxed_in": "r²SCAN", "starting_structure": "a calculated one from the Alexandria database"}, "ground_state": {"method": "r²SCAN", "program": "dft", "energy_above_hull_meV_per_atom": 5, "magnetic_order": "none"}, "notes_on_the_results": {"notes": ["The DFT code found the electrons' ground state again for the spectrum, with its own PAW datasets, at the structure that an earlier build had relaxed. The spectrum's ε₁ includes, at each photon energy, the part from the empty bands above those that are summed, and from the atoms' cores where their datasets allow that.", "The free electrons' plasma energy is 6.47 eV (6.7 at 26° from c, 6.4 along b and 6.3 at 10° from a). The mean ε₁ first rises through zero at 5.42 eV, but with an ε₂ of 4.7 that is too damped to count as a plasmon. With such a loss a zero counts only if its width is under a fifth of its energy, and this one's width is more than that energy. The lowest zero that is sharp, or has little loss, is the plasmon at 23.00 eV.", "Up to 8 eV, the mean ε₂ of the transitions between bands has a local peak of 22 at 1.2 eV. It is already over 1 at 0.3 eV, the lowest energy that is looked at, so no onset is given. A clear window, in which it stays under 1 just above the plasmon, is looked for only where the plasmon lies under 5 eV.", "The absorption of a small sphere of it in water has no strong, clear peak between 0.5 and 5 eV, but rises to 79 μm² per μm³ by 5 eV. The sphere's plasmon needs ε₁ near −3.5 and a small ε₂.", "From 5.29 eV to 5.54 eV, ε₁ is negative for one polarisation and positive for another. But to count as hyperbolic it has to be larger in size than ε₂ in both, and no such range is 0.05 eV wide. Within that stretch it comes nearest at 5.43 eV, where ε is −0.15 + 4.7i at 35° from c and 0.16 + 4.7i at 19° from a.", "ε₁ only grazes zero at the plasmon of 23.00 eV, so a small change in ε₁ would remove that crossing. From 22.91 eV, where it turns negative, up to the plasmon, it stays within 0.01 of zero."]}, "run_times": {"this_property": ["r²SCAN single point with independent-particle optics (6 atoms, 576 k-points, 43 empty bands, k·p interpolation between the k-points): 97 s on 16 vCPUs (Intel Xeon)."]}}